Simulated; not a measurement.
{"formula": "MoPd3", "space_group": "R-3m", "property": "optical response and colour of a metal", "method": {"name": "r²SCAN", "program": "dft", "known_error": "In our tests on 21 metals, its reflectance near 633 nm missed the measured one by 4 percentage points in the median, but by 19 to 28 in copper, TiN and AuAl₂, and in an earlier test by 38 in VN."}, "notes": ["The spectrum is that of independent particles, without local fields or spin–orbit coupling. The free electrons' damping isn't calculated, but taken as 0.1 eV. The transitions between bands are smeared by 0.1 eV, and their lifetimes, which would smooth peaks and dips, are left out.", "A reflectance is a flat surface's at normal incidence, and the colour is that of its mirror reflection in daylight. They and ε are means over polarisations. The film is free-standing and has that mean ε, and the sunlight is AM1.5G. The sphere is far smaller than the wavelength, and a value for a range is a mean over photon energy.", "The lowest plasmon is taken as the first energy at which ε₁ rises through zero with an ε₂ under 2, or under 5 if that zero is sharp. The strongest peak of energy loss can lie far higher. Over 8 eV ε₁ often grazes zero, so the plasmon can be many eV wide, and another zero could have counted. Its energy hasn't been tested against measurement."], "structure": {"cell": {"a": 2.765, "c": 27.141}, "sites": [["Mo", "3a", 0, 0, 0], ["Pd", "3b", 0, 0, 0.5], ["Pd", "6c", 0, 0, 0.252]], "relaxed_in": "r²SCAN", "starting_structure": "a calculated one from the Materials Project"}, "values": {"unscreened_plasma_energy_of_free_electrons_eV": 6.71, "least_unscreened_plasma_energy_over_polarisations_eV": 4.97, "polarisation_of_plasmon_and_onset": "across c", "lowest_plasmon_eV": 9.15, "interband_onset_eV": null, "reflectance_percent": {"450 nm": 69, "550 nm": 70, "633 nm": 70, "650 nm": 70}, "permittivity_at_633_nm": {"ε1": -14, "ε2": 34}, "interband_ε2": {"0.5 eV": 77, "0.75 eV": 56, "1 eV": 56, "1.25 eV": 52, "1.5 eV": 43, "2 eV": 33, "3 eV": 16, "5 eV": 6.5}, "plasmonic_quality_−ε1/ε2_at_633_nm": 0.42, "colour_CIELAB": {"L*": 87, "a*": 0, "b*": 1, "C*": 1}, "sunlight_absorbed_by_an_opaque_piece_percent": 27, "daylight_through_a_10_nm_film_percent": 13, "width_of_hyperbolic_range_eV": 0.0, "absorption_of_a_small_sphere_in_water_um2_per_um3": {"400 to 700 nm": 9.8, "700 to 1350 nm": 2.6}, "mean_interband_ε2_from_800_to_2500_nm": 55}, "ground_state": {"method": "r²SCAN", "program": "dft", "energy_above_hull_meV_per_atom": 54, "magnetic_order": "none"}, "notes_on_the_results": {"notes": ["The free electrons' plasma energy is 6.71 eV (7.4 across c and 5.0 along c). The plasmon is given for light polarised across c, where the crystal conducts best. With the transitions between bands, the lowest plasmon lies at 9.15 eV, where that polarisation's ε₁ rises through zero and ε₂, with the free electrons' part, is 1.8.", "For light polarised across c, the ε₂ of the transitions between bands is already over 1 at 0.3 eV, the lowest energy that is looked at, so no onset is given. A clear window, in which it stays under 1 just above the plasmon, is looked for only where the plasmon lies under 5 eV.", "The absorption of a small sphere of it in water has no strong, clear peak between 0.5 and 5 eV, but rises to 77 μm² per μm³ by 5 eV. The sphere's plasmon needs ε₁ near −3.5 and a small ε₂.", "From 0.79 eV to 1.30 eV, ε₁ is negative for one polarisation and positive for another. But to count as hyperbolic it has to be larger in size than ε₂ in both, and no such range is 0.05 eV wide. Within that stretch it comes nearest at 0.92 eV, where ε is −46 + 60i across c and 11 + 64i along c.", "The remaining notes are on the crystal's structure and ground state.", "Another structure of this formula, one built by analogy with a form of MoNi₃, in space group Pmmn, lies 14 meV per atom below the crystal."]}, "run_times": {"this_property": ["r²SCAN single point with independent-particle optics (4 atoms, 1,024 k-points, 77 bands, k·p interpolation between the k-points): 65 s on 4 vCPUs (AMD EPYC)."]}}